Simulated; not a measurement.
{"material": "AlN with Ga on 8.33% of the cation sites and Y on 8.33% of the cation sites, stress-free", "series": ["AlN with 4 X on cation sites and 4 Y on cation sites, in a cell of 48 formula units, stress-free: the element X changes", "AlN with n Ga on cation sites and n Y on cation sites, in a cell of 48 formula units, stress-free: the number n changes", "AlN with 4 Ga on cation sites and 4 X on cation sites, in a cell of 48 formula units, stress-free: the element X changes"], "method": "Plane-wave PAW DFT in our DFT code, with static nuclei, in a neutral periodic cell of 48 formula units, Al40Ga4Y4N48. Structures were searched with the learned potential PET-MAD, which also proposed the steps, and relaxed on r²SCAN+rVV10's forces at the k-point (¼, ¼, ¼). Values in r²SCAN, PBEsol and LDA are each relaxed again in that functional, on its own lattice, and HSE06's are single points on the r²SCAN+rVV10 structures. Energies, gaps and charges are taken on four k-points that include Γ, after a search for lower electronic states, which also tries spin in the main method, and in the others if the gap is narrow. A gap is between the last filled and the first empty level there, a defect's included. The smooth cutoff is centred at 570 eV, or 510 eV in HSE06. The cell's size and c/a are free, and it keeps its hexagonal or cubic shape. The cations are in one fixed quasi-random arrangement. Coordinations are Hoppe's effective ones, with their weighted bond lengths. The layered structure is the wurtzite's own cell, relaxed with each column's mean buckling held at zero, so it needn't be a minimum. Rock salt and zinc blende have a quasi-random arrangement of their own. Two cells' levels are lined up by the mean electrostatic potential at their N atoms. There is no vibrational, surface or interface energy.", "known_errors": ["The checks against measurements give mean differences, for r²SCAN+rVV10 unless another method is named. Our marks were set beforehand. A value's is in brackets, and changes between compositions or stresses have to be within 50% of their size, with 80% going the right way.", "The lattice constant a, against AlScN and GaScN films: 0.8% off on 13 values (mark 1%); the changes are 31% off; 9 of 9 go the right way. This met our marks.", "The ratio c/a, against AlScN, AlBN, GaScN and ZnMgO films: 0.9% off on 20 values (mark 1.5%); the changes are 33% off; 12 of 12 go the right way. This met our marks.", "The HSE06 gap, against AlScN, AlBN, AlYN and ZnMgO films: 12% off on 13 values (mark 10%); the changes are 39% off; 7 of 8 go the right way. This missed our marks.", "The dopant's share past which rock salt is lower than wurtzite, against where it first appears in films: 33% off on 4 values (mark 25%). This missed our marks. It's 49% against 35 to 40% in AlScN, 37% against 58% in ZnMgO, and 19% against 30% in AlCrN.", "Other dopants weren't checked, nor the effects of vacancies or strain.", "VASP's r²SCAN+rVV10 differs by 1% on 7 energies (of 339 meV per formula unit on average).", "In undoped crystals, on 33 energies (of 350 meV per formula unit on average), the differences from the RPA are 3% for r²SCAN+rVV10, 5% for r²SCAN, 9% for PBEsol, 6% for LDA and 4% for HSE06.", "A doped cell's stress-free phases are searched twice, the second time harder. So a lower form may remain.", "Another quasi-random arrangement of the dopants changed 36 energies between phases by 5% on average, and 27 meV per formula unit at most."], "energy_over_the_wurtzite_phase_meV_per_formula_unit": {"layered hexagonal (held flat)": {"r²SCAN+rVV10": 246.6, "r²SCAN": 256.1, "PBEsol": 207.5, "LDA": 207.9, "HSE06": 242.8, "methods_agree_on_the_sign": "yes"}, "rock salt": {"r²SCAN+rVV10": 379.6, "r²SCAN": 422.3, "PBEsol": 284.6, "LDA": 277.3, "HSE06": 376.8, "methods_agree_on_the_sign": "yes"}, "zinc blende": {"r²SCAN+rVV10": 51.9, "r²SCAN": 52.1, "PBEsol": 48.6, "LDA": 49.3, "HSE06": 56.5, "methods_agree_on_the_sign": "yes"}}, "lowest_of_these": {"r²SCAN+rVV10": "wurtzite", "r²SCAN": "wurtzite", "PBEsol": "wurtzite", "LDA": "wurtzite", "HSE06": "wurtzite"}, "changes": {"from": "AlN, stress-free", "the layered hexagonal (held flat) phase's energy over the wurtzite phase's, in meV per formula unit": {"r²SCAN+rVV10": 29.2, "r²SCAN": 28.7, "PBEsol": 22.8, "LDA": 26.7, "HSE06": 26.9, "methods_agree_on_the_sign": "yes"}, "the rock salt phase's energy over the wurtzite phase's, in meV per formula unit": {"r²SCAN+rVV10": 78.7, "r²SCAN": 80.1, "PBEsol": 75.9, "LDA": 83.3, "HSE06": 86.4, "methods_agree_on_the_sign": "yes"}, "the zinc blende phase's energy over the wurtzite phase's, in meV per formula unit": {"r²SCAN+rVV10": 4.0, "r²SCAN": 3.8, "PBEsol": 4.1, "LDA": 4.2, "HSE06": 4.2, "methods_agree_on_the_sign": "yes"}, "the wurtzite phase's gap, in eV": {"r²SCAN+rVV10": -1.01, "r²SCAN": -1.0, "PBEsol": -0.87, "LDA": -0.96, "HSE06": -0.94, "methods_agree_on_the_sign": "yes"}, "the wurtzite phase's last filled and first empty levels, in eV": {"HSE06": [0.34, -0.6]}}, "phases": {"wurtzite": {"search": "PET-MAD relaxed 51 starts, of which 51 kept this phase, and r²SCAN+rVV10 refined 2.", "r²SCAN+rVV10": {"a_A": 3.168, "c_A": 5.052, "c_over_a": 1.595, "mean_u": 0.3829, "least_and_most_buckling_of_a_column_A": [0.4, 0.66], "volume_per_cation_site_A3": 21.95, "by_element": {"Al": {"coordination": 4.0, "bond_A": 1.899, "bader_charge_e": 2.5}, "Ga": {"coordination": 4.0, "bond_A": 1.962, "bader_charge_e": 1.64}, "Y": {"coordination": 4.0, "bond_A": 2.179, "bader_charge_e": 1.95}, "N": {"coordination": 3.8, "bond_A": 1.911, "bader_charge_e": -2.38}}}, "r²SCAN": {"a_A": 3.172, "c_A": 5.06}, "PBEsol": {"a_A": 3.175, "c_A": 5.058}, "LDA": {"a_A": 3.15, "c_A": 5.017}, "gap_eV": {"r²SCAN+rVV10": 3.88, "r²SCAN": 3.9, "PBEsol": 3.24, "LDA": 3.46, "HSE06": 4.69}}, "layered hexagonal (held flat)": {"r²SCAN+rVV10": {"a_A": 3.355, "c_A": 4.269, "c_over_a": 1.272, "mean_u": 0.5, "least_and_most_buckling_of_a_column_A": [0.0, 0.0], "volume_per_cation_site_A3": 20.81, "by_element": {"Al": {"coordination": 4.5, "bond_A": 1.953, "bader_charge_e": 2.52}, "Ga": {"coordination": 4.7, "bond_A": 2.013, "bader_charge_e": 1.71}, "Y": {"coordination": 4.8, "bond_A": 2.196, "bader_charge_e": 1.95}, "N": {"coordination": 4.4, "bond_A": 1.968, "bader_charge_e": -2.4}}}, "r²SCAN": {"a_A": 3.359, "c_A": 4.278}, "PBEsol": {"a_A": 3.366, "c_A": 4.265}, "LDA": {"a_A": 3.341, "c_A": 4.225}, "gap_eV": {"r²SCAN+rVV10": 3.2, "r²SCAN": 3.21, "PBEsol": 2.63, "LDA": 2.85, "HSE06": 3.92}, "last_filled_and_first_empty_levels'_shifts_from_the_wurtzite_phase_eV": {"HSE06": [0.93, 0.16]}}, "rock salt": {"search": "PET-MAD relaxed 51 starts, of which 51 kept this phase, and r²SCAN+rVV10 refined 2.", "r²SCAN+rVV10": {"a_A": 4.147, "volume_per_cation_site_A3": 17.83, "by_element": {"Al": {"coordination": 5.8, "bond_A": 2.044, "bader_charge_e": 2.53}, "Y": {"coordination": 6.0, "bond_A": 2.234, "bader_charge_e": 1.98}, "Ga": {"coordination": 5.7, "bond_A": 2.081, "bader_charge_e": 1.74}, "N": {"coordination": 5.7, "bond_A": 2.057, "bader_charge_e": -2.42}}}, "r²SCAN": {"a_A": 4.152}, "PBEsol": {"a_A": 4.154}, "LDA": {"a_A": 4.12}, "gap_eV": {"r²SCAN+rVV10": 3.52, "r²SCAN": 3.54, "PBEsol": 2.94, "LDA": 2.92, "HSE06": 4.24}, "last_filled_and_first_empty_levels'_shifts_from_the_wurtzite_phase_eV": {"HSE06": [0.6, 0.15]}}, "zinc blende": {"search": "PET-MAD relaxed 51 starts, of which 51 kept this phase, and r²SCAN+rVV10 refined 2.", "r²SCAN+rVV10": {"a_A": 4.448, "volume_per_cation_site_A3": 22.0, "by_element": {"Al": {"coordination": 4.0, "bond_A": 1.9, "bader_charge_e": 2.49}, "Y": {"coordination": 4.0, "bond_A": 2.183, "bader_charge_e": 1.95}, "Ga": {"coordination": 4.0, "bond_A": 1.96, "bader_charge_e": 1.6}, "N": {"coordination": 3.8, "bond_A": 1.913, "bader_charge_e": -2.37}}}, "r²SCAN": {"a_A": 4.454}, "PBEsol": {"a_A": 4.456}, "LDA": {"a_A": 4.421}, "gap_eV": {"r²SCAN+rVV10": 3.58, "r²SCAN": 3.62, "PBEsol": 2.98, "LDA": 3.0, "HSE06": 4.28}, "last_filled_and_first_empty_levels'_shifts_from_the_wurtzite_phase_eV": {"HSE06": [-0.2, -0.61]}}}, "r²SCAN+rVV10_structure_of_the_wurtzite_phase": {"cell_A": [[9.504, 0.0, 0.0], [0.0, 10.974, 0.0], [0.0, 0.0, 10.104]], "fractional_positions": {"Al": "0.0002 0.0012 0.9998; 0.1643 0.2466 0.9994; 0.9984 0.1609 0.2495; 0.1653 0.4083 0.2437; 0.9964 0.9999 0.5002; 0.1588 0.2463 0.4979; 0.0005 0.1652 0.7496; 0.1634 0.4132 0.7571; 0.0067 0.5051 0.9953; 0.1589 0.7573 0.9969; 0.0039 0.6773 0.2478; 0.1632 0.9260 0.2489; 0.9973 0.5003 0.5072; 0.1643 0.7580 0.5034; 0.0004 0.6685 0.7506; 0.1651 0.9205 0.7500; 0.3315 0.0023 0.9998; 0.5006 0.2448 0.0009; 0.3304 0.1684 0.2481; 0.5053 0.3996 0.2443; 0.5072 0.2439 0.4969; 0.3319 0.1673 0.7494; 0.3334 0.4886 0.9995; 0.5006 0.7576 0.9914; 0.4971 0.9276 0.2499; 0.4994 0.7579 0.5133; 0.4996 0.9224 0.7503; 0.8342 0.2447 0.9947; 0.6690 0.1590 0.2504; 0.6704 0.9986 0.4998; 0.8331 0.2478 0.5078; 0.6668 0.1644 0.7491; 0.8366 0.4153 0.7528; 0.6647 0.4982 0.9916; 0.8374 0.7529 0.9950; 0.8386 0.9197 0.2487; 0.6709 0.4969 0.5148; 0.8350 0.7504 0.5089; 0.6680 0.6689 0.7510; 0.8342 0.9184 0.7500", "Ga": "0.3321 0.0029 0.4994; 0.5010 0.4106 0.7564; 0.3299 0.6692 0.7601; 0.6671 0.0001 0.0014", "Y": "0.3254 0.6663 0.2312; 0.3347 0.4945 0.4970; 0.8421 0.4134 0.2473; 0.6646 0.6728 0.2513", "N": "0.9997 0.0028 0.1887; 0.1601 0.2443 0.1882; 0.9946 0.1635 0.4407; 0.1399 0.4053 0.4299; 0.9991 0.0009 0.6890; 0.1655 0.2500 0.6888; 0.0011 0.1647 0.9370; 0.1646 0.4114 0.9428; 0.0285 0.5187 0.1800; 0.1465 0.7721 0.1807; 0.0000 0.6672 0.4421; 0.1602 0.9207 0.4388; 0.0031 0.5015 0.6964; 0.1619 0.7553 0.6930; 0.0006 0.6688 0.9356; 0.1664 0.9210 0.9377; 0.3298 0.0057 0.1908; 0.5031 0.2363 0.1893; 0.3320 0.1744 0.4379; 0.5284 0.4035 0.4323; 0.3317 0.0019 0.6934; 0.5001 0.2435 0.6864; 0.3321 0.1676 0.9395; 0.5005 0.4099 0.9456; 0.3371 0.4675 0.1898; 0.4977 0.7781 0.1720; 0.3339 0.6887 0.4515; 0.5050 0.9191 0.4406; 0.3287 0.4977 0.7139; 0.5009 0.7552 0.7018; 0.3296 0.6647 0.9598; 0.4950 0.9220 0.9356; 0.6690 0.9973 0.1959; 0.8331 0.2268 0.1806; 0.6723 0.1622 0.4412; 0.8338 0.4161 0.4677; 0.6681 0.9994 0.6893; 0.8337 0.2480 0.6962; 0.6658 0.1687 0.9361; 0.8382 0.4160 0.9459; 0.6495 0.4902 0.1736; 0.8509 0.7616 0.1807; 0.6646 0.6661 0.4726; 0.8339 0.9131 0.4406; 0.6693 0.5002 0.7028; 0.8357 0.7521 0.6959; 0.6676 0.6687 0.9423; 0.8374 0.9177 0.9374"}}, "run_times": ["one phase's search with PET-MAD, and its r²SCAN+rVV10 relaxations in our DFT code, 6 runs (96 atoms): 80 to 190 s each on 8 vCPUs (AMD EPYC, AMD EPYC 9755).", "one route's r²SCAN+rVV10 relaxations and elastic bands in our DFT code, with starts and steps from PET-MAD (96 atoms): 546 s on 8 vCPUs (AMD EPYC 9755).", "r²SCAN+rVV10 single points in our DFT code, with a search for lower electronic states and Bader charges (96 atoms): 621 s on 8 vCPUs (AMD EPYC 9755).", "the phases, bands and saddle relaxed again in r²SCAN, in our DFT code, with steps from PET-MAD (96 atoms): 318 s on 8 vCPUs (AMD EPYC 9755).", "r²SCAN single points in our DFT code, with a search for lower electronic states (96 atoms): 332 s on 8 vCPUs (AMD EPYC 9755).", "the phases, bands and saddle relaxed again in PBEsol, in our DFT code, with steps from PET-MAD (96 atoms): 828 s on 8 vCPUs (AMD EPYC 9755).", "PBEsol single points in our DFT code, with a search for lower electronic states (96 atoms): 78 s on 8 vCPUs (AMD EPYC 9755).", "the phases, bands and saddle relaxed again in LDA, in our DFT code, with steps from PET-MAD (96 atoms): 685 s on 8 vCPUs (AMD EPYC 9755).", "LDA single points in our DFT code, with a search for lower electronic states (96 atoms): 62 s on 8 vCPUs (AMD EPYC 9755).", "HSE06 single points in our DFT code, with a search for lower electronic states (96 atoms): 32 s on one H100."]}